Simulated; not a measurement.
{"material": "A free film of polar orthorhombic (Pca2₁) ZrO2 with (010) faces, 6 layers of cations thick, in a 2×1 cell, at its crystal's own lattice, bare, doped with 1 × (2 La for Zr and 1 O vacancy) in the cell", "series": ["A free film of ZrO2, 6 layers of cations thick, with 4 in each, at its crystal's own lattice, doped with 1 × (2 La for Zr and 1 O vacancy) in the cell. What changes is the phase and its face.", "A free film of a compound in the phase polar orthorhombic (Pca2₁) with (010) faces, 6 layers of cations thick, in a 2×1 cell, at its crystal's own lattice, bare, doped with 1 × (2 La for the host's cation and 1 O vacancy) in the cell. What changes is the compound.", "A free film of polar orthorhombic (Pca2₁) ZrO2 with (010) faces, 6 layers of cations thick, in a 2×1 cell, at its crystal's own lattice, bare, doped with 1 × (a dopant's neutral group) in the cell. What changes is the dopant."], "method": "Plane-wave PAW DFT in VASP 6.6.1, with static nuclei and a 600 eV cutoff, on a neutral periodic film of Zr22La2O47 with 14 Å of vacuum and a dipole correction. It was cut from the crystal's r²SCAN+rVV10 structure (indexed on a cell of 5.273, 5.062 and 5.085 Å at 90.0°, 90.0° and 90.0°), with a face of 10.169 × 5.273 Å at 90.0°. Energies are on a 1×2 k-mesh that is shifted off Γ. Levels are on a 1×2 one with Γ, which can miss a band's edge, and so are HSE06's energies, as differences from r²SCAN+rVV10's. One-shot HSE06 is HSE06's energy and levels on r²SCAN+rVV10's orbitals, without self-consistency. There is no vibrational energy, substrate or electrode. The cell has 24 cation sites, 4 in each layer, so the dopants aren't dilute. At each depth the learned potential PET-MAD, with an electrostatic term of ours, searched their sites and surroundings, from the undoped film's r²SCAN+rVV10 structure. The dopants stay in the named layers of cations, or for an anion beside them, and anything that only balances their charge may lie about a layer further. The middle is only 2 layers under a face's, so it isn't the bulk. It is both central layers, which dopants may share, so the sign of the vacuum's step there can depend on which the search took. r²SCAN+rVV10 relaxed the lowest few, with every atom free and steps from PET-MAD, and the other functionals' values are single points on the lowest that keeps the phase, or failing that the lowest. For the solution energy the undoped film takes up 2 cations of hexagonal La2O3 and gives off 2 cations of monoclinic ZrO2. By our own mark, a doped film keeps its phase if the bonds of the half of its cations that lie furthest from the dopants are, as vectors, within 0.16 Å of the undoped film's on average.", "known_errors": ["r²SCAN+rVV10's segregation energies, against 4 estimated from annealed surfaces (Y in ZrO2 and Al2O3, Ca in MgO and Mg in Al2O3): 143% off on average (our mark is 50%), and 3 are too large in size; 4 of 4 have the right sign. This missed our marks. Their trends across dopants, and the solution energies, are unchecked.", "The crystals' ionisation energies in HSE06, one-shot or self-consistent, against 9 from photoemission on oxides and GaN: 7% off on average (our mark is 10%), and 3 are too large in size; the changes between them are 71% off (mark 50%), and 24 of 27 go the right way. This missed our marks.", "A search with twice the effort, from another seed, found a lower form, by over 0.05 eV a cell, in 3 of 35 of the dopants' depths that keep their phase. The largest gain was 1.05 eV a cell, or 70% of their mean solution energy.", "In PBEsol, Quantum ESPRESSO's energies for each area differ from VASP's by 1.1% on average, in 82 of our bare films.", "On average over the 319 of our bare ZrO2 films that had both, one-shot HSE06 differs from self-consistent HSE06 by 0.2% in the energy for each area, +0.05 eV (+0.6%) in the ionisation energy and +0.12 eV (+2.4%) in the gap.", "A dopant's own empty level may be further off. One-shot gaps are wider than self-consistent ones by 10% in TiO2, 32% in CeO2, and within 5% of them in our other compounds that had both.", "A doped film often has several nearly tied forms, and which is lowest can change the vacuum's step by 1 eV, or as much as its whole size."], "doubts": ["Some of these results are doubtful; see the notes after them."], "thickness_at_the_crystal's_density_nm": 1.52, "segregation_energy_eV_per_La": {"about": "The film's energy with the dopants there, over that with them in its middle.", "in the top layer": {"r²SCAN+rVV10": -0.617, "r²SCAN": -0.575, "PBEsol": -0.404, "LDA": -0.44, "one-shot HSE06": -0.487, "methods_agree_on_the_sign": "yes"}, "in the second layer": {"r²SCAN+rVV10": -0.524, "r²SCAN": -0.564, "PBEsol": -0.469, "LDA": -0.391, "one-shot HSE06": -0.617, "methods_agree_on_the_sign": "yes"}}, "about_the_edges": "Against the vacuum beside each face. The film's own edges are its last filled and first empty levels, wherever in the film they lie.", "the_undoped_film's_own_edges_eV": {"r²SCAN+rVV10": {"top": {"ionisation_energy": 7.99, "electron_affinity": 3.94}, "bottom": {"ionisation_energy": 7.99, "electron_affinity": 3.94}, "gap": 4.05}, "one-shot HSE06": {"top": {"ionisation_energy": 8.76, "electron_affinity": 3.5}, "bottom": {"ionisation_energy": 8.76, "electron_affinity": 3.5}, "gap": 5.26}}, "about_the_sites": "Coordinations are Hoppe's effective ones, with their weighted bond lengths, and charges are Bader's. A vacancy's place is the undoped film's O site that is left over when the others are paired with the doped film's anions. Those often move so that two or more sites share the vacancy, and another of them, a few Å away, could then as well have been given.", "with_the_dopants": {"in the top layer": {"search": "PET-MAD relaxed 802 starts, of which 13 left the phase, and r²SCAN+rVV10 relaxed 3. Of PET-MAD's starts, 6 came from the forms that like dopants or hosts take. The others ended +0.01 and +0.16 eV from this one.", "r²SCAN+rVV10_change_in_the_bonds_far_from_them_A": 0.02, "that_change_in_each_layer_from_the_top_A": [1.03, 0.51, 0.18, 0.04, 0.02, 0.01], "solution_energy_eV_per_La": {"r²SCAN+rVV10": -0.61, "r²SCAN": -0.567, "PBEsol": -0.497, "LDA": -0.596, "one-shot HSE06": -0.526, "methods_agree_on_the_sign": "yes"}, "change_from_the_undoped_film_in_the_top's_vacuum_over_the_bottom's_eV": {"r²SCAN+rVV10": -2.05, "r²SCAN": -2.06, "PBEsol": -1.92, "LDA": -1.93}, "the_film's_own_edges_eV": {"r²SCAN+rVV10": {"top": {"ionisation_energy": 5.94, "electron_affinity": 1.87}, "bottom": {"ionisation_energy": 8.0, "electron_affinity": 3.93}, "gap": 4.07}, "one-shot HSE06": {"top": {"ionisation_energy": 6.72, "electron_affinity": 1.42}, "bottom": {"ionisation_energy": 8.77, "electron_affinity": 3.47}, "gap": 5.29}}, "r²SCAN+rVV10_sites": [{"what": "La", "depth_under_the_top_layer_A": -0.19, "coordination": 5.5, "bond_A": 2.406, "bader_charge_e": 2.16}, {"what": "La", "depth_under_the_top_layer_A": -0.33, "distances_to_those_before_A": [4.66], "coordination": 5.6, "bond_A": 2.436, "bader_charge_e": 2.16}, {"what": "O vacancy", "depth_under_the_top_layer_A": -1.14, "distances_to_those_before_A": [2.79, 4.37]}]}, "in the second layer": {"search": "PET-MAD relaxed 1024 starts, of which 47 left the phase, and r²SCAN+rVV10 relaxed 5. Of PET-MAD's starts, 8 came from the forms that like dopants or hosts take. The others ended +0.01, +1.01, +1.28 and +1.32 eV from this one.", "r²SCAN+rVV10_change_in_the_bonds_far_from_them_A": 0.11, "that_change_in_each_layer_from_the_top_A": [1.04, 0.87, 0.46, 0.22, 0.07, 0.02], "solution_energy_eV_per_La": {"r²SCAN+rVV10": -0.517, "r²SCAN": -0.556, "PBEsol": -0.563, "LDA": -0.546, "one-shot HSE06": -0.656, "methods_agree_on_the_sign": "yes"}, "change_from_the_undoped_film_in_the_top's_vacuum_over_the_bottom's_eV": {"r²SCAN+rVV10": -0.47, "r²SCAN": -0.46, "PBEsol": -0.41, "LDA": -0.42}, "the_film's_own_edges_eV": {"r²SCAN+rVV10": {"top": {"ionisation_energy": 7.56, "electron_affinity": 3.48}, "bottom": {"ionisation_energy": 8.03, "electron_affinity": 3.95}, "gap": 4.08}, "one-shot HSE06": {"top": {"ionisation_energy": 8.33, "electron_affinity": 3.02}, "bottom": {"ionisation_energy": 8.8, "electron_affinity": 3.49}, "gap": 5.31}}, "r²SCAN+rVV10_sites": [{"what": "La", "depth_under_the_top_layer_A": 2.53, "coordination": 7.3, "bond_A": 2.459, "bader_charge_e": 2.21}, {"what": "La", "depth_under_the_top_layer_A": 2.58, "distances_to_those_before_A": [4.69], "coordination": 6.8, "bond_A": 2.467, "bader_charge_e": 2.18}, {"what": "O vacancy", "depth_under_the_top_layer_A": 1.91, "distances_to_those_before_A": [4.08, 1.96]}]}, "in the middle": {"search": "PET-MAD relaxed 939 starts, of which 419 left the phase, and r²SCAN+rVV10 relaxed 6. Of PET-MAD's starts, 10 came from the forms that like dopants or hosts take. The others ended -0.64 (out of the phase), +0.03, +0.03, +0.16 and +0.30 eV from this one.", "r²SCAN+rVV10_change_in_the_bonds_far_from_them_A": 0.07, "that_change_in_each_layer_from_the_top_A": [0.14, 0.45, 0.61, 0.15, 0.05, 0.02], "solution_energy_eV_per_La": {"r²SCAN+rVV10": 0.007, "r²SCAN": 0.008, "PBEsol": -0.093, "LDA": -0.155, "one-shot HSE06": -0.039, "methods_agree_on_the_sign": "too close to tell"}, "change_from_the_undoped_film_in_the_top's_vacuum_over_the_bottom's_eV": {"r²SCAN+rVV10": -0.64, "r²SCAN": -0.64, "PBEsol": -0.57, "LDA": -0.57}, "the_film's_own_edges_eV": {"r²SCAN+rVV10": {"top": {"ionisation_energy": 7.35, "electron_affinity": 4.12}, "bottom": {"ionisation_energy": 8.0, "electron_affinity": 4.76}, "gap": 3.24}, "one-shot HSE06": {"top": {"ionisation_energy": 8.12, "electron_affinity": 3.68}, "bottom": {"ionisation_energy": 8.77, "electron_affinity": 4.33}, "gap": 4.44}}, "r²SCAN+rVV10_sites": [{"what": "La", "depth_under_the_top_layer_A": 4.93, "coordination": 7.6, "bond_A": 2.43, "bader_charge_e": 2.15}, {"what": "La", "depth_under_the_top_layer_A": 5.05, "distances_to_those_before_A": [4.84], "coordination": 7.5, "bond_A": 2.426, "bader_charge_e": 2.14}, {"what": "O vacancy", "depth_under_the_top_layer_A": 4.22, "distances_to_those_before_A": [2.13, 4.73]}]}}, "r²SCAN+rVV10_structure_with_the_dopants_in_the_top_layer": {"cell_A": [[10.169, 0.0, 0.0], [0.0, 5.273, 0.0], [0.0, 0.0, 29.1]], "fractional_positions": {"O": "0.7753 0.5685 0.7588; 0.1755 0.7297 0.7556; 0.6025 0.0976 0.7523; 0.4516 0.5630 0.7044; 0.9889 0.2423 0.6872; 0.2425 0.2431 0.6831; 0.7411 0.2386 0.6762; 0.7157 0.7235 0.6714; 0.9804 0.7537 0.6711; 0.4840 0.0949 0.6639; 0.2414 0.7375 0.6608; 0.0474 0.3766 0.6043; 0.5570 0.3803 0.6009; 0.2831 0.1390 0.5972; 0.8119 0.1531 0.5963; 0.7850 0.6650 0.5805; 0.0506 0.8623 0.5763; 0.3088 0.6194 0.5751; 0.5430 0.8676 0.5729; 0.7456 0.2659 0.5076; 0.4936 0.2308 0.5074; 0.9981 0.2222 0.5067; 0.2451 0.2646 0.5058; 0.9964 0.7112 0.4960; 0.2450 0.7565 0.4949; 0.7447 0.7630 0.4938; 0.4933 0.7305 0.4926; 0.3028 0.1169 0.4271; 0.7878 0.1288 0.4255; 0.5536 0.3686 0.4253; 0.0292 0.3047 0.4187; 0.0564 0.8164 0.4074; 0.8005 0.6211 0.4012; 0.5425 0.8568 0.4010; 0.2956 0.6154 0.3990; 0.4899 0.2525 0.3386; 0.2426 0.2284 0.3383; 0.7469 0.8735 0.3296; 0.9845 0.7208 0.3274; 0.9900 0.2241 0.3274; 0.4938 0.7478 0.3148; 0.2383 0.7490 0.3144; 0.7243 0.3785 0.3053; 0.2074 0.2889 0.2528; 0.4856 0.2754 0.2477; 0.9885 0.8400 0.2424; 0.7070 0.8511 0.2412", "La": "0.8339 0.9540 0.7328; 0.3756 0.9542 0.7279", "Zr": "0.6303 0.4313 0.7216; 0.1228 0.5366 0.7031; 0.8614 0.4715 0.6365; 0.1093 0.0308 0.6365; 0.3779 0.4225 0.6352; 0.6436 0.9971 0.6270; 0.1272 0.5178 0.5448; 0.3657 0.9608 0.5416; 0.6155 0.5288 0.5396; 0.8736 0.9595 0.5392; 0.1258 0.0190 0.4624; 0.8666 0.4622 0.4600; 0.6136 0.0308 0.4590; 0.3728 0.4632 0.4577; 0.8993 0.9839 0.3747; 0.3655 0.9502 0.3664; 0.1113 0.5035 0.3646; 0.6249 0.5522 0.3642; 0.3587 0.4343 0.2894; 0.6082 0.0693 0.2842; 0.1099 0.0162 0.2837; 0.8394 0.6680 0.2757"}}, "notes_on_the_results": {"doubts": ["With the host's own atoms put back, the film with the dopants in the top layer relaxes in PET-MAD to 1.49 eV over the undoped film, so its values probably include a lasting rearrangement of the host.", "PET-MAD hasn't shown that the film with the dopants in the second layer returns to its phase with the host's own atoms put back, so its values may include a lasting rearrangement of the host.", "The film with the dopants in the middle is only metastable. Another, in which the bonds far from them change by 0.24 Å, lies 0.64 eV a cell lower in r²SCAN+rVV10. No barrier towards the lower film was calculated, so this one may only rest on a shoulder on the way there.", "The undoped film may have such a lower form too, whether or not its own record has found one, so this doesn't show that the dopants cause it."]}, "run_times": ["a crystal's r²SCAN+rVV10 relaxation in VASP, with steps from PET-MAD, 10 runs (12 to 24 atoms): 274 to 1,537 s each on 16 vCPUs (AMD EPYC, Intel Xeon).", "a search of the faces with the learned potential PET-MAD, 4 runs (36 to 72 atoms): 146 to 364 s each on 16 vCPUs (AMD EPYC, Intel Xeon).", "a film's r²SCAN+rVV10 relaxation in VASP, with steps from PET-MAD, 20 runs (36 to 72 atoms): 512 to 2,923 s each on 16 vCPUs (AMD EPYC, Intel Xeon).", "a crystal's r²SCAN+rVV10 relaxation in VASP, with steps from PET-MAD, 3 runs (5 to 12 atoms): 330 to 461 s each on 8 vCPUs (AMD EPYC, Intel Xeon).", "a search of the dopants' sites with the learned potential PET-MAD, 12 runs (71 atoms): 368 to 742 s each on 32 vCPUs (AMD EPYC, Intel Xeon).", "a search of the dopants' sites with the learned potential PET-MAD, 10 runs (71 atoms): 29 to 105 s each on 8 vCPUs (AMD EPYC, Intel Xeon).", "a film's single points in VASP, in r²SCAN+rVV10, r²SCAN, PBEsol and the LDA, with Bader's charges by critic2, 4 runs (71 to 72 atoms): 1,271 to 2,345 s each on 16 vCPUs (AMD EPYC, Intel Xeon).", "a film's one-shot HSE06 single point in VASP, after one in r²SCAN+rVV10, 4 runs (71 to 72 atoms): 823 to 1,490 s each on 16 vCPUs (AMD EPYC).", "a crystal's single points in VASP, in r²SCAN+rVV10, r²SCAN, PBEsol and the LDA, with Bader's charges by critic2, 2 runs (5 to 24 atoms): 186 to 332 s each on 8 vCPUs (AMD EPYC).", "a crystal's one-shot HSE06 single point in VASP, after one in r²SCAN+rVV10 (24 atoms): 114 s on 16 vCPUs (Intel Xeon).", "a crystal's one-shot HSE06 single point in VASP, after one in r²SCAN+rVV10, 2 runs (5 to 12 atoms): 155 to 197 s each on 8 vCPUs (AMD EPYC).", "a crystal's single points in VASP, in r²SCAN+rVV10, r²SCAN, PBEsol and the LDA, with Bader's charges by critic2 (12 atoms): 179 s on 16 vCPUs (AMD EPYC)."]}